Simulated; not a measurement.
{"material": "amorphous Ca₀.₉Si₀.₁O₁.₁ on 4H-SiC", "family": "amorphous insulators on GaN and silicon carbide", "design": {"channel": "4H-SiC", "host": "Ca", "guest": "Si", "share": 0.1, "nitrogen": 0}, "what": "band alignment of amorphous Ca₀.₉Si₀.₁O₁.₁ on 4H-SiC(0001)", "method": "The line-up is the mean of 10 stacks in r²SCAN, and the insulator's edges are the median of 6 vibrating cells in dielectric-dependent PBE0. All were quenched with the learned potential PET-MAD. The channel's edges are HSE06's, with spin–orbit coupling. The code is our DFT code, but for the channel's lattice and spin–orbit shift and the permittivity, which are VASP's. The interfaces are abrupt, with no interlayer. A stack has a gap if r²SCAN gives it over 0.3 eV at its one k-point. The others are averaged in, and the barriers are unsound if they are the majority. The optical permittivity is from r²SCAN in VASP.", "check_against_measurements": {"summary": "Barriers for holes were compared with 18 photoemission values from three groups, mostly of simple oxides on GaN. A change of insulator within one group's values was 0.63 eV off, against 1.03 eV for predicting no change, but among the metal oxides alone it was hardly better than predicting no change. Barriers for electrons failed the same check (1.6 eV off, no better than no change), and oxynitrides, the interface's own dipole and the other properties are unchecked.", "properties": {"barrier for holes": {"bar": "missed, with an error in a change of 0.63 eV, where 0.5 was allowed and predicting no change gives 1.03", "least_change_taken_as_resolved": "0.65 eV"}}, "failed": {"barrier for electrons": "an error in a change of 1.63 eV, against a bar of 0.50 and 1.60 for predicting no change"}}, "known_limit": "Against 12 measured cases on GaN and SiC, ten of this method's conduction edges were within about 0.8 eV, as often high as low. MgO's was about 3 eV too low, and that of an oxide of Al and Ti 1.5 eV too high. So a change in the barrier for electrons between insulators was no better than predicting none.", "caveats": ["By our own rule, a cell is partly crystallised if its cations' strongest Bragg peak is over half a perfect crystal's. Glassy ones have 0.15 to 0.4 of it, and some lie between.", "The hybrid's gaps of these glasses can miss those of real films by about 2 eV either way. Silica's is 9.9 eV against a measured 8.9 (Afanas'ev and Stesmans, 2000), and MgO's barriers on GaN are 2.3 eV for holes and 0.1 for electrons, against a measured 1.2 and 2.8 (Supardan and colleagues, 2019)."], "percent_of_stacks_with_a_gap": 80.0, "channel_gap_ev": 3.137, "values": {"electron_barrier_ev": -0.571, "hole_barrier_ev": 2.705, "insulator_gap_ev": 5.271}, "standard_errors_of_sampling": {"electron_barrier_ev": 0.193, "hole_barrier_ev": 0.152, "insulator_gap_ev": 0.145}, "partly_crystallised_but_counted_with_the_rest": {"stacks": "0 of 10", "cells_of_the_glass": "0 of 6"}, "definitions": "The barrier for holes is the channel's valence edge less the insulator's, and that for electrons is the insulator's conduction edge less the channel's. By our own rule, the glass's valence edge passes over one filled level for every 20 anions, which in oxides usually puts it 0.2 to 0.7 eV under the highest, and with nitrogen can put it further. Its conduction edge passes over up to as many empty levels that are spread over fewer than ten atoms.", "run_times": ["r²SCAN and HSE06 on the channel's crystal in our DFT code (8 atoms): 8 s on 16 vCPUs (Intel Xeon).", "melt, quench and vibrations of the glass with PET-MAD, 6 runs (111 atoms): 1,901 to 1,991 s each on 4 vCPUs (AMD EPYC).", "r²SCAN relaxation of the glass in our DFT code, 6 runs (111 atoms): 88 to 778 s each on 16 vCPUs (AMD EPYC, Intel Xeon).", "levels of the glass in our DFT code, once with HSE06 and twice with dielectric-dependent PBE0, 6 runs (111 atoms): 280 to 540 s each on 16 vCPUs (AMD EPYC, Intel Xeon).", "melt and quench of the insulator on the channel with PET-MAD, 10 runs (285 atoms): 1,334 to 2,200 s each on 16 vCPUs (AMD EPYC).", "r²SCAN relaxation of the stack in our DFT code, 10 runs (381 atoms): 243 to 805 s each on 16 vCPUs (Intel Xeon)."]}